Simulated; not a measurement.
{"formula": "K3NaMo2O8", "space_group": "P-3m1", "property": "relaxed structure and formation energy", "method": {"name": "r²SCAN", "program": "dft", "known_error": "On oxides and halides in our tests, it missed measured formation enthalpies by 0.07 eV per atom and volumes by 1% on average. Its competing phases and elements may have used any of our builds. Put on one zero, their energies agreed within 0.13 meV per atom in nine of ten, but about one magnetic run in fifty ended in another state."}, "notes": ["A learned potential took the relaxation's first steps, and DFT finished it. No distortion of lower symmetry was looked for, except any that an order of spins or orbitals brings, so the crystal may be unstable against one.", "The hull is built from a list of measured and predicted phases of these elements, in the same method. Most of those were relaxed by a learned potential and then loosely by DFT, which in a few left the potential's cell as it was.", "In our tests the cohesive energies of 22 transition metals missed by 0.4 eV per atom on average, and a compound carries its elements' errors in proportion.", "A label such as K1 counts that element's sites, in the structure's order.", "The formation energy is relative to bcc K, bcc Na, bcc Mo and O₂ molecules.", "In a wide-gap oxide of Ti, V, Nb, Ta, Mo or W, the gap in r²SCAN is typically 0 to 15% below the measured edge of absorption, by our tests."], "caution": "Some of these results are doubtful; see the notes after them.", "structure": {"cell": {"a": 5.995, "c": 7.618}, "sites": [["K", "1a", 0, 0, 0], ["K", "2d", "1/3", "2/3", 0.3484], ["Na", "1b", 0, 0, 0.5], ["Mo", "2d", "1/3", "2/3", 0.7863], ["O", "2d", "1/3", "2/3", 0.0168], ["O", "6i", 0.1748, 0.8252, 0.7001]], "relaxed_in": "r²SCAN", "before_relaxation": {"source": "a calculated one from the Materials Cloud three-dimensional crystals database, as copied in the data set Massive Atomic Diversity", "space_group": "P-3m1", "cell": {"a": 5.996, "c": 7.606}, "sites": [["K", "1a", 0, 0, 0], ["K", "2d", "1/3", "2/3", 0.3469], ["Na", "1b", 0, 0, 0.5], ["Mo", "2d", "1/3", "2/3", 0.7871], ["O", "2d", "1/3", "2/3", 0.0183], ["O", "6i", 0.1743, 0.8257, 0.7013]]}}, "values": {"formation_energy_eV_per_atom": -2.266, "energy_above_hull_meV_per_atom": 5, "cohesive_energy_eV_per_atom": 4.95, "band_gap_eV": 4.97, "gap_is_direct": true, "least_direct_gap_eV": 4.97, "density_g_per_cm3": 3.22, "volume_Å3_per_atom": 16.94, "magnetic_order": "none", "dimensions_of_bonding": 3, "is_polar": false, "nearest_neighbours_Å": {"Mo–O": 1.76, "Na–O": 2.37, "K–O": 2.53}, "neighbours": {"K1": "12 O (6 at 2.92 and 6 at 3.46 Å)", "K2": "10 O (1 at 2.53, 6 at 3.02 and 3 at 3.15 Å)", "Na": "6 O at 2.37 Å [NaO₆ octahedron, angles 83 to 97°]", "Mo": "4 O (1 at 1.76 and 3 at 1.77 Å) [MoO₄ tetrahedron]", "O1": "1 Mo at 1.76 Å and 4 K (1 at 2.53 and 3 at 3.46 Å)", "O2": "1 Mo at 1.77 Å, 1 Na at 2.37 Å and 4 K (1 at 2.92, 2 at 3.02 and 1 at 3.15 Å)"}, "shortest_distances_of_other_pairs_Å": {"K–Mo": 3.34, "K–Na": 3.65}, "lowest_mixture_of_other_formulas": [{"formula": "K2MoO4", "space_group": "C2/m", "share_of_atoms": 0.75, "formation_energy_eV_per_atom": -2.282, "structure_is_from": "the Materials Project"}, {"formula": "Na2MoO4", "space_group": "Fd-3m", "share_of_atoms": 0.25, "formation_energy_eV_per_atom": -2.239, "structure_is_from": "the Materials Project"}], "energy_above_that_mixture_meV_per_atom": 5}, "measured": ["Measured on K3NaMo2O8 (C2/c): volume 17.14 Å³/atom (290 K, diffraction)."], "notes_on_the_results": {"notes": ["Through its 6 O, Na shares corners with 6 Mo. Through its 4 O, Mo shares corners with 3 Na. That count leaves out K.", "Another structure of this formula, a measured one (COD 2101901) in space group C2/c, lies 4 meV per atom below the crystal, which counts as a tie, and has nearly the same volume.", "No moments survive from a start with parallel spins.", "The band gap is direct, at M. The valence bands are as high at Γ, to within 0.01 eV."]}, "run_times": {"relaxation_and_ground_state": ["r²SCAN single point, 2 runs (14 atoms): 9 s (36 k-points, spin-polarised) and 19 s (240 k-points) on 4 vCPUs (AMD EPYC).", "r²SCAN relaxation (14 atoms, 36 k-points, 5 steps): 14 s on 4 vCPUs (AMD EPYC).", "r²SCAN single point with band energies, 2 runs (14 atoms, 36 k-points): 11 s (bands at 38 k-points) and 13 s (bands at 26 k-points) on 4 vCPUs (AMD EPYC).", "Together these used 4.4 vCPU-minutes."]}}